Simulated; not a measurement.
{"formula": "ScGa2AlO6", "space_group": "C2/c", "property": "relaxed structure and formation energy", "method": {"name": "r²SCAN", "program": "dft", "known_error": "On oxides and halides in our tests, it missed measured formation enthalpies by 0.07 eV per atom and volumes by 1% on average. Its competing phases and elements may have used any of our builds. Put on one zero, their energies agreed within 0.13 meV per atom in nine of ten, but about one magnetic run in fifty ended in another state."}, "notes": ["A learned potential took the relaxation's first steps, and DFT finished it. No distortion of lower symmetry was looked for, except any that an order of spins or orbitals brings, so the crystal may be unstable against one.", "The hull is built from a list of measured and predicted phases of these elements, in the same method. Most of those were relaxed by a learned potential and then loosely by DFT, which in a few left the potential's cell as it was.", "In our tests the cohesive energies of 22 transition metals missed by 0.4 eV per atom on average, and a compound carries its elements' errors in proportion.", "A label such as O1 counts that element's sites, in the structure's order.", "Our list of phases has no other structure of this formula, so none was compared.", "The gap in r²SCAN is typically 20 to 30% too narrow, by our tests."], "structure": {"cell": {"a": 9.391, "b": 8.886, "c": 5.202, "beta": 98.39}, "sites": [["Sc", "4e", 0, 0.097, 0.25], ["Ga", "8f", 0.1859, 0.4072, 0.2965], ["Al", "4e", 0, 0.7262, 0.25], ["O", "8f", 0.1057, 0.2587, 0.0819], ["O", "8f", 0.1139, 0.0988, 0.6319], ["O", "8f", 0.1305, 0.4127, 0.6276]], "relaxed_in": "r²SCAN", "before_relaxation": {"source": "a calculated one from the Alexandria database", "space_group": "C2/c", "cell": {"a": 9.498, "b": 8.989, "c": 5.254, "beta": 98.48}, "sites": [["Sc", "4e", 0, 0.0972, 0.25], ["Ga", "8f", 0.1859, 0.407, 0.2961], ["Al", "4e", 0, 0.7261, 0.25], ["O", "8f", 0.1052, 0.2584, 0.0819], ["O", "8f", 0.1135, 0.0987, 0.6321], ["O", "8f", 0.1307, 0.4124, 0.628]]}}, "values": {"formation_energy_eV_per_atom": -2.8, "energy_above_hull_meV_per_atom": 36, "cohesive_energy_eV_per_atom": 5.83, "band_gap_eV": 3.89, "gap_is_direct": false, "least_direct_gap_eV": 3.97, "density_g_per_cm3": 4.75, "volume_Å3_per_atom": 10.74, "magnetic_order": "none", "dimensions_of_bonding": 3, "is_polar": false, "nearest_neighbours_Å": {"Ga–O": 1.82, "Al–O": 1.87, "Sc–O": 2.02}, "neighbours": {"Sc": "6 O (2 at 2.02, 2 at 2.11 and 2 at 2.18 Å) [ScO₆ octahedron, angles 74 to 101°]", "Ga": "4 O (1 at 1.82, 2 at 1.86 and 1 at 1.87 Å) [GaO₄ tetrahedron, angles 103 to 116°]", "Al": "6 O (2 at 1.87, 2 at 1.91 and 2 at 2.03 Å) [AlO₆ octahedron, angles 80 to 100°]", "O1": "1 Ga at 1.82 Å, 1 Al at 1.87 Å and 1 Sc at 2.02 Å", "O2": "1 Ga at 1.86 Å, 1 Al at 2.03 Å and 2 Sc at 2.11 and 2.18 Å", "O3": "2 Ga at 1.86 and 1.87 Å and 1 Al at 1.91 Å"}, "shortest_distances_of_other_pairs_Å": {"Sc–Al": 3.04, "Ga–Ga": 3.08, "Sc–Sc": 3.12, "Sc–Ga": 3.25, "Ga–Al": 3.32}, "lowest_mixture_of_other_formulas": [{"formula": "Ga2O3", "space_group": "C2/m", "share_of_atoms": 0.5, "formation_energy_eV_per_atom": -2.087, "structure_is_from": "the Materials Project"}, {"formula": "Sc3AlO6", "space_group": "R-3", "share_of_atoms": 0.333, "formation_energy_eV_per_atom": -3.721, "structure_is_from": "Alexandria"}, {"formula": "Al2O3", "space_group": "R-3c", "share_of_atoms": 0.167, "formation_energy_eV_per_atom": -3.308, "structure_is_from": "the Materials Project"}], "energy_above_that_mixture_meV_per_atom": 36}, "notes_on_the_results": {"notes": ["Through its 6 O, Sc shares edges with 2 Sc and 3 Al, and corners with 6 Ga. Through its 4 O, Ga shares corners with 3 Sc, 2 Ga (Ga–O–Ga 111°) and 4 Al. Through its 6 O, Al shares edges with 3 Sc, and corners with 8 Ga.", "The formation energy is relative to hcp Sc (ferromagnetic in r²SCAN, unlike the real metal; the moments lower that metal by about 40 meV per Sc atom), α-Ga, fcc Al and O₂ molecules.", "No moments survive from a start with parallel spins.", "The band gap is indirect, from the zone-boundary point k = (1, 0, 0) to Γ. The least direct gap lies at Γ. Here k is in the reciprocal axes of the conventional cell."]}, "run_times": {"relaxation_and_ground_state": ["The learned potential PET-MAD, first guess at the structure, which DFT may not use (20 atoms): 11 s on 4 vCPUs (AMD EPYC).", "r²SCAN single point (20 atoms, 48 k-points, spin-polarised): 13 s on 4 vCPUs (AMD EPYC).", "r²SCAN single point (20 atoms, 196 k-points): 12 s on 16 vCPUs (AMD EPYC).", "r²SCAN relaxation (20 atoms, 48 k-points, 4 steps): 7 s on 16 vCPUs (AMD EPYC).", "r²SCAN single point with band energies (20 atoms, 48 k-points, bands at 79 k-points): 9 s on 16 vCPUs (AMD EPYC).", "r²SCAN single point with band energies (20 atoms, 48 k-points, bands at 10 k-points): 10 s on 4 vCPUs (AMD EPYC).", "Together these used 9.7 vCPU-minutes."]}}